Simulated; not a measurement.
{"formula": "C8H8BiCl3N4", "space_group": "P-1", "property": "relaxed structure and formation energy", "method": {"name": "r²SCAN+rVV10", "program": "our DFT code", "known_error": "On molecular and organic crystals with hydrogen in our tests, none with a Hubbard U, it put 14 formation energies 0.1 eV per atom below their measured enthalpies, and made volumes 5% too small, on average. Its competing phases and elements may have used one too. Put on one zero, their energies agreed within 0.13 meV per atom in nine of ten, but about one magnetic run in fifty ended in another state."}, "notes": ["The values with spin–orbit coupling rest on a further run, with no atom moved. All the others leave it out. In our tests on six compounds, our DFT code and VASP differed by 0.01 eV per atom on average in the coupling's effect on the formation energy.", "The hull is built from a list of measured and predicted phases of these elements, in the same method. Most of those were relaxed by a learned potential and then loosely by DFT, which in a few left the potential's cell as it was.", "Without spin–orbit coupling, which lowers free atoms of Tl, Pb, Bi and Po, the cohesive energy is too high.", "The formation energy leaves out zero-point energy, which matters with so much hydrogen.", "An organic compound can lie far above the hull and still keep, since its bonds change only over high barriers.", "The groups are judged by their atoms' distances, and leave out bonds to metals.", "A label such as C1 counts that element's sites, in the structure's order.", "Our list of phases has no other structure of this formula, so none was compared."], "caution": "Some of these results are doubtful; see the notes after them.", "values": {"formation_energy_eV_per_atom": -0.182, "energy_above_hull_meV_per_atom": 244, "cohesive_energy_eV_per_atom": 4.6, "band_gap_eV": 2.72, "gap_is_direct": false, "least_direct_gap_eV": 2.73, "density_g_per_cm3": 2.56, "volume_Å3_per_atom": 12.87, "magnetic_order": "none", "formation_energy_with_spin_orbit_eV_per_atom": -0.163, "band_gap_with_spin_orbit_eV": 2.7, "least_direct_gap_with_spin_orbit_eV": 2.7, "covalent_groups_of_non_metals_per_formula_unit": {"C4H4N2": 2}, "dimensions_of_bonding": 2, "is_polar": false, "nearest_neighbours_Å": {"C–H": 1.08, "C–N": 1.33, "Bi–N": 2.52, "Bi–Cl": 2.6, "H–Cl": 2.75}, "neighbours": {"Bi": "3 N (1 at 2.52, 1 at 2.71 and 1 at 2.72 Å) and 4 Cl (2 at 2.60, 1 at 2.83 and 1 at 2.98 Å)", "C1, C2, C3, C4, C5, C6, C7 and C8": "1 H at 1.08 to 1.09 Å, 1 N at 1.33 to 1.34 Å and 1 C at 1.39 Å (N–C–C 120 to 122°)", "N1, N2 and N3": "2 C at 1.33 to 1.34 Å (117 to 118° apart) and 1 Bi at 2.52 to 2.72 Å", "N4": "2 C at 1.33 Å (117° apart)", "H1, H2, H3, H4, H5, H6, H7 and H8": "1 C at 1.08 to 1.09 Å", "Cl1": "4 H at 2.75 to 2.90 Å (bonded to other atoms) and 2 Bi at 2.83 and 2.98 Å (Bi–Cl–Bi 98°)", "Cl2 and Cl3": "1 Bi at 2.60 Å"}, "lowest_mixture_of_other_formulas": [{"formula": "NH4Cl", "space_group": "P-43m", "share_of_atoms": 0.5, "formation_energy_eV_per_atom": -0.706, "structure_is_from": "the Materials Project"}, {"formula": "C", "share_of_atoms": 0.333}, {"formula": "N2", "space_group": "P4_2/mnm", "share_of_atoms": 0.083, "formation_energy_eV_per_atom": -0.047, "structure_is_from": "the Materials Project"}, {"formula": "BiCl3", "space_group": "Cmc2_1", "share_of_atoms": 0.056, "formation_energy_eV_per_atom": -1.23, "structure_is_from": "our own calculations"}, {"formula": "Bi", "share_of_atoms": 0.028}], "energy_above_that_mixture_meV_per_atom": 244}, "measured": ["Measured at 100 K: a = 7.766 Å, b = 9.625 Å, c = 9.939 Å, α = 107.23°, β = 110.79° and γ = 98.07° (Heine et al., Inorganic chemistry, 2014; COD 4340128). The relaxed volume is 3.1% smaller. In the measured cell, the relaxed fractional coordinates put every atom but H within 0.12 Å of its measured place, and every H within 0.25 Å. A measured place of H is often rough, above all where it was found with X-rays, which hardly see H and put it too near the atom that it is bonded to.", "Measured: volume 13.29 Å³/atom (100 K, diffraction)."], "structure": {"cell": {"a": 7.705, "b": 9.667, "c": 9.765, "alpha": 107.05, "beta": 111.55, "gamma": 98.9}, "sites": [["Bi", "2i", 0.1938, 0.1811, 0.2328], ["C", "2i", 0.0732, 0.894, 0.541], ["C", "2i", 0.1375, 0.9649, 0.4563], ["C", "2i", 0.2895, 0.4898, 0.1456], ["C", "2i", 0.3234, 0.4332, 0.747], ["C", "2i", 0.3906, 0.6109, 0.1293], ["C", "2i", 0.4018, 0.093, 0.9529], ["C", "2i", 0.4223, 0.5558, 0.7305], ["C", "2i", 0.4955, 0.0202, 0.8695], ["N", "2i", 0.0641, 0.0706, 0.4152], ["N", "2i", 0.3839, 0.4058, 0.2143], ["N", "2i", 0.4073, 0.0728, 0.0836], ["N", "2i", 0.416, 0.3503, 0.8178], ["H", "2i", 0.1315, 0.8069, 0.5727], ["H", "2i", 0.1327, 0.4595, 0.1044], ["H", "2i", 0.166, 0.4039, 0.7024], ["H", "2i", 0.2498, 0.9359, 0.4221], ["H", "2i", 0.3116, 0.6776, 0.0721], ["H", "2i", 0.3236, 0.1685, 0.9136], ["H", "2i", 0.3454, 0.622, 0.6718], ["H", "2i", 0.4922, 0.0371, 0.7637], ["Cl", "2i", 0.0413, 0.8444, 0.0797], ["Cl", "2i", 0.0352, 0.3824, 0.3334], ["Cl", "2i", 0.4833, 0.767, 0.5205]], "relaxed_in": "r²SCAN+rVV10", "before_relaxation": {"source": "a measured one from the Crystallography Open Database", "space_group": "P-1", "cell": {"a": 7.766, "b": 9.625, "c": 9.939, "alpha": 107.23, "beta": 110.79, "gamma": 98.07}, "sites": [["Bi", "2i", 0.1924, 0.183, 0.2325], ["C", "2i", 0.0659, 0.8903, 0.5346], ["C", "2i", 0.1247, 0.9568, 0.4456], ["C", "2i", 0.2899, 0.4917, 0.151], ["C", "2i", 0.3296, 0.4379, 0.7516], ["C", "2i", 0.3899, 0.6129, 0.1354], ["C", "2i", 0.3949, 0.0897, 0.9527], ["C", "2i", 0.4282, 0.5597, 0.7333], ["C", "2i", 0.488, 0.0155, 0.8677], ["N", "2i", 0.0577, 0.0662, 0.4087], ["N", "2i", 0.3799, 0.4047, 0.216], ["N", "2i", 0.4077, 0.0744, 0.0841], ["N", "2i", 0.4213, 0.3509, 0.8167], ["H", "2i", 0.1161, 0.8108, 0.5556], ["H", "2i", 0.1546, 0.4705, 0.1146], ["H", "2i", 0.1945, 0.4166, 0.7168], ["H", "2i", 0.2156, 0.9227, 0.4103], ["H", "2i", 0.3204, 0.6724, 0.0884], ["H", "2i", 0.3212, 0.152, 0.9156], ["H", "2i", 0.3585, 0.618, 0.6845], ["H", "2i", 0.4771, 0.0292, 0.7745], ["Cl", "2i", 0.0411, 0.8394, 0.0696], ["Cl", "2i", 0.0481, 0.3878, 0.3435], ["Cl", "2i", 0.4976, 0.7701, 0.5294]]}}, "notes_on_the_results": {"notes": ["DFT reaches this structure both by itself and after a learned potential has taken the relaxation's first steps. No distortion of lower symmetry was looked for, except any that an order of spins or orbitals brings, so the crystal may be unstable against one.", "Through its 3 N and 4 Cl, Bi shares an edge with 1 Bi. That count leaves out C.", "The strongest bonds, judged by their lengths, form layers, and the shortest contact between those is N–H at 2.35 Å. Between atoms other than H it is C–N at 3.14 Å.", "The formation energy is relative to rhombohedral Bi, graphite, N₂ molecules, H₂ molecules and Cl₂ molecules.", "No moments survive from a start with parallel spins.", "The band gap is indirect, from the zone-boundary point k = (0.5, 0, −0.5) to Γ. The least direct gap lies at the zone-boundary point k = (0.5, 0, −0.5). Here k is in the reciprocal axes of the conventional cell.", "Spin–orbit coupling narrows the gap in r²SCAN+rVV10 little, if at all. In our tests on such compounds of Pb, Bi or Po, that gap was typically 20 to 30% narrower than HSE06's, which may itself be too wide."]}, "run_times": {"relaxation_and_ground_state": ["The learned potential PET-MAD, first guess at the structure, which DFT may not use (48 atoms): 36 s on 4 vCPUs (AMD EPYC).", "Our DFT code, r²SCAN+rVV10 single point, 3 runs (48 atoms): from 6 s (12 k-points) to 16 s (18 k-points, spin-polarised) on 16 vCPUs (AMD EPYC), summing to 37 s.", "Our DFT code, r²SCAN+rVV10 relaxation, 4 runs (48 atoms): from 19 s (12 k-points, 8 steps) to 49 s (18 k-points, 12 steps) on 16 vCPUs (AMD EPYC), summing to 2.0 min.", "Our DFT code, r²SCAN+rVV10 single point with band energies, 2 runs (48 atoms, 18 k-points): 15 s (bands at 39 k-points) and 20 s (bands at 77 k-points) on 16 vCPUs (AMD EPYC).", "Our DFT code, r²SCAN+rVV10+SOC single point with band energies (48 atoms, 12 k-points, bands at 12 k-points): 26 s on 16 vCPUs (AMD EPYC).", "Together these used 61 vCPU-minutes."]}}